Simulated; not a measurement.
{"formula": "K6Na14MgTl18", "space_group": "Pm-3", "property": "relaxed structure and formation energy", "method": {"name": "r²SCAN", "program": "our DFT code", "known_error": "On alloys and other crystals with few anions or none in our tests, it missed measured formation enthalpies by 0.05 eV per atom and volumes by 1.5% on average. Its competing phases and elements may have used any of our builds. Put on one zero, their energies agreed within 0.13 meV per atom in nine of ten, but about one magnetic run in fifty ended in another state."}, "notes": ["A learned potential took the relaxation's first steps, and DFT finished it. No distortion of lower symmetry was looked for, except any that an order of spins or orbitals brings, so the crystal may be unstable against one.", "The values with spin–orbit coupling rest on a further run, with no atom moved. All the others leave it out. In our tests on six compounds, our DFT code and VASP differed by 0.01 eV per atom on average in the coupling's effect on the formation energy. The states at the Fermi level that it has with the coupling are averaged over about 0.1 eV.", "The hull is built from a list of measured and predicted phases of these elements, in the same method. Most of those were relaxed by a learned potential and then loosely by DFT, which in a few left the potential's cell as it was.", "Without spin–orbit coupling, which lowers free atoms of Tl, Pb, Bi and Po, the cohesive energy is too high.", "A label such as Na1 counts that element's sites, in the structure's order.", "Our list of phases has no other structure of this formula, so none was compared.", "With spin–orbit coupling a gap in r²SCAN is usually too narrow, so it needn't be nearer the real one than the gap without."], "caution": "Some of these results are doubtful; see the notes after them.", "structure": {"cell": {"a": 10.607}, "sites": [["K", "6f", 0.1878, 0, 0.5], ["Na", "6g", 0.3316, 0.5, 0], ["Na", "8i", 0.2812, 0.2812, 0.2812], ["Mg", "1a", 0, 0, 0], ["Tl", "6h", 0.2796, 0.5, 0.5], ["Tl", "12j", 0, 0.1547, 0.2535]], "relaxed_in": "r²SCAN", "before_relaxation": {"source": "a calculated one from the Materials Project", "space_group": "Pm-3", "cell": {"a": 10.601}, "sites": [["K", "6f", 0.1874, 0, 0.5], ["Na", "6g", 0.3309, 0.5, 0], ["Na", "8i", 0.281, 0.281, 0.281], ["Mg", "1a", 0, 0, 0], ["Tl", "6h", 0.2795, 0.5, 0.5], ["Tl", "12j", 0, 0.1549, 0.2538]]}}, "values": {"formation_energy_eV_per_atom": -0.203, "energy_above_hull_meV_per_atom": 0, "cohesive_energy_eV_per_atom": 1.73, "band_gap_eV": 0.23, "gap_is_direct": false, "least_direct_gap_eV": 0.39, "density_g_per_cm3": 5.93, "volume_Å3_per_atom": 30.6, "magnetic_order": "none", "formation_energy_with_spin_orbit_eV_per_atom": -0.245, "band_gap_with_spin_orbit_eV": 0.0, "states_at_fermi_level_with_spin_orbit_per_eV_per_atom": 0.03, "dimensions_of_bonding": 3, "is_polar": false, "nearest_neighbours_Å": {"Mg–Tl": 3.15, "Na–Tl": 3.22, "K–Tl": 3.67}, "neighbours": {"K": "6 Tl (4 at 3.67 and 2 at 3.73 Å), 8 Na (2 at 3.76, 4 at 3.91 and 2 at 4.04 Å) and 1 K at 3.98 Å", "Na1": "4 Tl (2 at 3.22 and 2 at 3.46 Å), 5 Na (1 at 3.57 and 4 at 3.82 Å) and 4 K (2 at 3.76 and 2 at 4.04 Å)", "Na2": "6 Tl at 3.28 Å, 3 Na at 3.82 Å and 3 K at 3.91 Å", "Mg": "12 Tl at 3.15 Å [icosahedron]", "Tl1": "6 Na (4 at 3.28 and 2 at 3.46 Å) and 4 Tl at 3.31 Å", "Tl2": "1 Mg at 3.15 Å, 3 Na (1 at 3.22 and 2 at 3.28 Å), 5 Tl (1 at 3.28 and 4 at 3.32 Å) and 3 K (2 at 3.67 and 1 at 3.73 Å) [icosahedron]"}, "lowest_mixture_of_other_formulas": [{"formula": "K2Na5Tl6", "space_group": "Pm-3", "share_of_atoms": 0.903, "formation_energy_eV_per_atom": -0.192, "structure_is_by_analogy": true}, {"formula": "K6Na4Tl13", "space_group": "Im-3", "share_of_atoms": 0.052, "formation_energy_eV_per_atom": -0.185, "structure_is_from": "the Materials Project"}, {"formula": "Na2Mg12Tl7", "space_group": "P-3", "share_of_atoms": 0.029, "formation_energy_eV_per_atom": -0.083, "structure_is_from": "Alexandria"}, {"formula": "KMg6Tl4", "space_group": "P-6m2", "share_of_atoms": 0.017, "formation_energy_eV_per_atom": -0.095, "structure_is_from": "Alexandria"}], "energy_above_that_mixture_meV_per_atom": -16}, "notes_on_the_results": {"notes": ["With a gap as narrow as this crystal's, r²SCAN can put the wrong valley lowest, as it does in Ge.", "The formation energy is relative to bcc K, bcc Na, hcp Mg and hcp Tl.", "The relaxed crystal is itself among the listed phases, one from the Materials Project, and the Materials Project or the COD lists a sample in its space group.", "No moments survive from a start with parallel spins.", "The band gap is indirect, from a point near k = (0.09, 0, 0) to X. At their nearest, the two edges' k-points lie 0.24 Å⁻¹ apart. The least direct gap lies at a point near k = (0.5, 0.08, 0). Here k is in the reciprocal axes of the conventional cell.", "With spin–orbit coupling it has no gap, as the valence and conduction bands touch.", "In r²SCAN, a gap as narrow as this crystal's is often half the real one, or less."]}, "run_times": {"relaxation_and_ground_state": ["The learned potential PET-MAD, first guess at the structure, which DFT may not use (39 atoms): 10 s on 4 vCPUs (AMD EPYC).", "Our DFT code, r²SCAN single point, 5 runs (39 atoms): from 10 s (3×3×3 k-mesh) to 21 s (3×3×3 k-mesh, spin-polarised, light settings) on 16 vCPUs, summing to 67 s.", "Our DFT code, r²SCAN relaxation (39 atoms, 3×3×3 k-mesh, 4 steps): 13 s on 16 vCPUs (Intel Xeon).", "Our DFT code, r²SCAN single point with band energies, 4 runs (39 atoms, 3×3×3 k-mesh): from 19 s (bands at 34 k-points) to 48 s (bands at 35 k-points) on 16 vCPUs, summing to 2.1 min.", "Our DFT code, r²SCAN+SOC single point with band energies (39 atoms, 3×3×3 k-mesh, bands at 10 k-points): 25 s on 16 vCPUs (AMD EPYC).", "Our DFT code, r²SCAN+SOC single point with density of states (39 atoms, 3×3×3 k-mesh, 6×6×6 k-mesh for the density of states): 12 min on 16 vCPUs (AMD EPYC).", "Together these used 4.2 vCPU-hours."]}}